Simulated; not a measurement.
{"step": "CF* → C* + F*", "face": "Cu(111)", "about": "Part of a network of reactions for the thermal atomic layer deposition of Cu on itself. The slab was cut from the crystal at rev-vdW-DF2's lattice (a = 3.608 Å), and is 6.2 Å thick, with its lowest 50% of atoms held. In rev-vdW-DF2's tests of this slab with Cl, CO and an adatom, a finer k-mesh than the energies' moved an energy of adsorption by up to 0.02 eV (1.4%), a wider cell (where the site was the same) by 0.03 eV (2.2%), and more held layers by 0.04 eV (3.0%), where the percentages are of those energies' mean size.", "method": "Plane-wave PAW DFT in our DFT code. rev-vdW-DF2 made the structures and vibrations, from starts that learned potentials proposed, and r²SCAN+rVV10, optB88-vdW and RPBE are single points on those structures. optB88-vdW is close kin to rev-vdW-DF2, so their agreement shows little, and RPBE has no dispersion, so it binds large fragments too weakly. A star marks what is adsorbed. Each fragment is alone in its cell on a clean face, where a film that grows is crowded and rough. Energies are electronic, with no zero-point energy unless they say so. The slab is Cu64, with its lowest 32 atoms held, in a cell of 0.90 nm² by 22.5 Å, with a dipole correction. Its k-mesh is 2×2 shifted for structures and 4×4 shifted for energies, which are extrapolated from a Gaussian smearing of 0.2 eV. Each energy had a search for lower electronic states. rev-vdW-DF2's also tested for a magnet, and the other methods have spin only where it found one. Wavenumbers are with the slab held still, so by the reduced mass the stretch of a bond to one of its atoms is too low, by up to about half where that atom is much the lighter. Reactants and products are each at their lowest found, and apart, from runs that aren't among those timed here. Atoms count as bonded within 1.22 times the sum of their covalent radii plus 0.1 Å, and hollows of different stacking aren't told apart.", "search": "The learned potential PET-MAD began 18 scans and 40 guesses with the bonds half made, and refined the lowest, which it also tried at 24 other places. Another learned potential climbed from 32 copies of the lowest tops. DFT tried 4 of the lowest paths, and a lower one may exist. Moves between sites and conformers are taken to be faster than the step. One calculator jumped between all these structures, which is the likely cause of any warning on its trajectory's energy.", "known_errors": ["Against 15 barriers of small molecules on Ru, Rh, Ir and NiAl, derived from measurements (three are those of functionals that match molecular beams, one of them RPBE), the mean absolute error was 0.41 eV (46% of the mean size) in rev-vdW-DF2, 0.50 (55%) in r²SCAN+rVV10, 0.35 (39%) in optB88-vdW and 0.16 (18%) in RPBE. On average rev-vdW-DF2 put the 7 from the gas 0.56 eV (77%) too low, the 5 splittings on the surface 0.29 eV (31%) too low and the 3 recombinations 0.28 eV (22%) too high. In rev-vdW-DF2, 29 differences between them of over 0.2 eV (0.87 on average) were 58% off, and 86% had the right sign. So rev-vdW-DF2 missed our pass mark (0.2 eV and 25%, with differences under 50% off and 85% right in sign). RPBE met it. Trends between faces are barely tested. No measured case had a halogen, a precursor or a large ligand, or was on Mo or a silicide.", "A random 162 steps were searched again on PET-MAD alone, about three times as hard and from another seed. In rev-vdW-DF2 its top was over 0.1 eV lower (about 14% of a typical barrier) in 24, and that much higher in 11. Only 10 of the lower ones were converged saddles that lead to the products, and those were at most 0.5 eV lower.", "As a test of the program alone, VASP made r²SCAN+rVV10 single points on the same structures for 1099 steps of smaller fragments without spin. Its barriers differed from our DFT code's by a mean 0.004 eV (0.6% of their mean size), and by at most 0.03."], "outcome": "The top is a saddle that was converged on DFT's forces, with a negative curvature along its mode. DFT relaxations from its two sides gave the structures before and after it. Those could stop at 0.05 eV/Å, so either may be a shelf and no true minimum.", "top_above_the_reactants_eV": {"rev-vdW-DF2": 1.73, "r²SCAN+rVV10": 1.66, "optB88-vdW": 1.7, "RPBE": 1.86, "range": "0.20 eV, 12% of their mean size (0.07 eV without RPBE)"}, "reaction_energy_eV": {"rev-vdW-DF2": 0.65, "r²SCAN+rVV10": 0.35, "optB88-vdW": 0.61, "RPBE": 0.87, "range": "0.52 eV, 84% of their mean size (0.30 eV without RPBE)", "signs": "agree"}, "rates": {"about": "By transition-state theory, at kT/h over the highest in free energy of the top and the two sides, with no tunnelling, diffusion or count of equivalent paths. Where two fragments meet, a constant is per site, and is to be multiplied by both coverages. The adsorbate's atoms vibrate harmonically on a rigid slab, with imaginary modes and those under 50 cm⁻¹ raised to that, which understates the entropy of what is loosely bound.", "°C": [200, 300, 400], "forward": {"rev-vdW-DF2_zero_point_change_to_the_top_eV": -0.05, "rev-vdW-DF2_prefactor_over_the_top_at_300_°C_per_s": "1.4e+13", "log10_rate_constant_per_s": {"rev-vdW-DF2": [-4.8, -1.6, 0.6], "r²SCAN+rVV10": [-4.1, -1.0, 1.1], "optB88-vdW": [-4.4, -1.3, 0.9], "RPBE": [-6.2, -2.8, -0.4], "range": [2.1, 1.8, 1.5], "range_without_RPBE": [0.7, 0.6, 0.5]}}, "backward": {"rev-vdW-DF2_zero_point_change_to_the_top_eV": -0.02, "rev-vdW-DF2_prefactor_over_the_top_at_300_°C_per_s": "1.5e+13", "log10_rate_constant_per_s": {"rev-vdW-DF2": [1.9, 3.9, 5.3], "r²SCAN+rVV10": [-0.6, 1.9, 3.6], "optB88-vdW": [1.8, 3.8, 5.2], "RPBE": [2.9, 4.7, 6.0], "range": [3.5, 2.8, 2.4], "range_without_RPBE": [2.5, 2.0, 1.7]}}}, "in_rev-vdW-DF2": {"apart": {"CF*": "C to 3 Cu", "C*": "C to 3 Cu", "F*": "F to 3 Cu"}, "along_the_path": {"before": {"eV_against_the_top_on_the_structures_mesh": -1.57, "parting_C1–F2_Å": 1.33, "bonded": "C to 3 Cu"}, "top": {"eV_against_the_top_on_the_structures_mesh": 0.0, "parting_C1–F2_Å": 2.08, "bonded": "C to 4 Cu; F to 1 Cu"}, "after": {"eV_against_the_top_on_the_structures_mesh": -1.13, "parting_C1–F2_Å": 3.75, "bonded": "C to 4 Cu; F to 3 Cu"}}, "at_the_top": {"bonds_to_the_slab_Å": {"C1–Cu(s)": [1.8, 1.8, 2.07, 2.21], "F2–Cu(s)": [1.95]}, "bader_charge_e": -1.05, "bader_charges_e": {"C1": -0.46, "F2": -0.59}, "work_function_eV": {"clean": 5.02, "with_it": 5.68}, "d_band_centre_of_the_bonded_atoms_when_clean_eV": -2.44, "largest_move_of_a_slab_atom_Å": 0.33, "wavenumbers_cm-1": "215i 70 151 361 385 718", "structure_Å": "C1 0.00 0.00 0.82; F2 1.44 -0.84 2.07; Cu(s) -0.78 -1.40 0.00; Cu(s) -1.69 0.98 0.14; Cu(s) 1.83 -1.06 0.17; Cu(s) 0.83 1.37 0.00"}}, "run_times": ["a search for a fragment's poses with the learned potential PET-MAD (66 atoms): 81 s on 16 vCPUs (Intel Xeon).", "a search for a step's saddles with the learned potential PET-MAD (66 atoms): 466 s on 16 vCPUs (Intel Xeon).", "rev-vdW-DF2 search for a saddle and its ends in our DFT code, with the learned potential PET-MAD choosing the steps, 2 runs (66 atoms): 336 to 1,264 s each on 16 vCPUs (AMD EPYC).", "rev-vdW-DF2 relaxation of a slab in our DFT code (64 atoms): 33 s on 16 vCPUs (AMD EPYC).", "rev-vdW-DF2 single point on a slab in our DFT code, with a search for lower electronic states, 3 runs (64 to 66 atoms): 61 to 339 s each on 16 vCPUs (AMD EPYC, Intel Xeon).", "r²SCAN+rVV10 single point on a slab in our DFT code, with a search for lower electronic states, 2 runs (64 to 66 atoms): 156 to 380 s each on 16 vCPUs (AMD EPYC).", "optB88-vdW single point on a slab in our DFT code, with a search for lower electronic states, 2 runs (64 to 66 atoms): 51 to 78 s each on 16 vCPUs (AMD EPYC, Intel Xeon).", "RPBE single point on a slab in our DFT code, with a search for lower electronic states, 2 runs (64 to 66 atoms): 42 to 69 s each on 16 vCPUs (AMD EPYC, Intel Xeon).", "searches for saddles and their ends with a learned potential, and not DFT (66 atoms): 18 s on one shared H100.", "rev-vdW-DF2 force constants of an adsorbate by finite differences in our DFT code (66 atoms): 189 s on 16 vCPUs (Intel Xeon)."]}